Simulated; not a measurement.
{"formula": "AgInS2", "space_group": "I-42d", "property": "relaxed structure and ground state", "method": {"name": "r²SCAN+rVV10", "program": "dft", "in_general": "The crystal is relaxed with density functional theory in a plane-wave PAW code, using r²SCAN+rVV10, with spin. That is r²SCAN, a meta-GGA functional, with the nonlocal rVV10 term for dispersion forces. DFT starts from a learned potential's guess (PET-MAD or PET-OMat) where that lies near the starting structure, and from the starting structure too where the guess goes far. A few collinear magnetic orders are tried wherever a moment survives, and the relaxation keeps the starting symmetry unless such an order lowers it. All this is at 0 K, for perfectly ordered crystals, without zero-point energy, spin–orbit coupling or a Hubbard U."}, "values": {"volume_Å3_per_atom": 24.24, "density_g_per_cm3": 4.91, "formation_energy_eV_per_atom": -0.554, "cohesive_energy_eV_per_atom": 3.55, "band_gap_eV": 0.79, "least_direct_gap_eV": 0.79, "magnetic_order": "none"}, "structure": {"cell": {"a": 5.867, "c": 11.264}, "sites": [["Ag", "4a", 0, 0, 0], ["In", "4b", 0, 0, 0.5], ["S", "8d", 0.2604, 0.25, 0.125]], "relaxed_in": "r²SCAN+rVV10", "starting_structure": "a measured one from the Crystallography Open Database", "before_relaxation": {"space_group": "I-42d", "cell": {"a": 5.876, "c": 11.198}, "sites": [["Ag", "4a", 0, 0, 0], ["In", "4b", 0, 0, 0.5], ["S", "8d", 0.2639, 0.25, 0.125]]}}, "measured": ["Measured at an unlisted temperature: a = 5.876 Å and c = 11.198 Å (Vaipolin et al., Crystal Research and Technology, 1988; COD 1509402). The relaxed volume is 0.3% larger. In the measured cell, the relaxed fractional coordinates put every atom within 0.03 Å of its measured place."], "notes_on_the_results": {"notes": ["Relaxed AgInS₂: space group I-42d, 8 atoms in the primitive cell, 24.24 Å³ per atom, 4.91 g/cm³", "Neighbours: Ag has 4 S at 2.54 Å [AgS₄ tetrahedron]. In has 4 S at 2.47 Å [InS₄ tetrahedron]. S has 2 In at 2.47 Å and 2 Ag at 2.54 Å.", "Formation energy: −0.554 eV per atom, from fcc Ag (space group Fm-3m), fcc In (space group Fm-3m) and orthorhombic S₈ (space group Fddd).", "Magnetism: no moments survive from a start with parallel spins.", "Band gap (r²SCAN+rVV10): 0.79 eV, direct, at Γ."]}, "run_times": {"this_calculation": ["r²SCAN+rVV10 single point, 3 runs (8 atoms): from 7 s (75 k-points, spin-polarised) to 13 s (200 k-points) on 4 vCPUs, summing to 28 s.", "r²SCAN+rVV10 relaxation (8 atoms, 5×5×5 k-mesh, 5 steps): 42 s on 4 vCPUs (AMD EPYC 7R43).", "r²SCAN+rVV10 single point with band energies, 2 runs (8 atoms, 147 k-points): 6 s (bands at 3 k-points) and 11 s (bands at 70 k-points) on 4 vCPUs (AMD EPYC).", "Together these used 5.8 vCPU-minutes."]}}